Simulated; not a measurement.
{"formula": "NiIrSbO6", "space_group": "P4_2nm", "property": "magnetic ground state among collinear orders", "method": {"name": "r²SCAN+U (U = 2.4 eV on Ni)", "program": "The DFT code, and the DFT code for spin–orbit coupling, in r²SCAN's locally collinear form", "known_error": "On oxides and halides with a U in our tests, it told rightly whether a magnet has a net moment or is an antiferromagnet in 158 of 184, missed measured ordered moments by 0.3 μB on average, and gave an order to 10 of 11 that really have none. Its competing phases and elements may have used one too. Put on one zero, their energies agreed within 0.13 meV per atom in nine of ten, but about one magnetic run in fifty ended in another state."}, "notes": ["The moments are spins alone, and a site's is that within a sphere whose radius is about 0.4 of its atom's shortest bond. That holds only a third to three quarters of a 4d or 5d ion's spin.", "A label such as O1 counts that element's sites, in the structure's order.", "The values with spin–orbit coupling rest on a further run, with no atom moved and the spins started along c. All the others leave it out.", "The magnetic orders were compared without spin–orbit coupling, which is strong on Ir, and can change which is lowest."], "caution": "Some of these results are doubtful; see the notes after them.", "values": {"magnetic_order": "antiferromagnetic", "kind_of_order_is_decided_in_this_method": true, "net_moment_μB_per_formula_unit": 0.0, "site_moments_μB": {"Ni": [1.67, -1.67], "Ir": [0.77, -0.77], "O1": [0.13, -0.13], "O2": [0.08, -0.08], "O3": [0.1, -0.1]}, "with_spin_orbit": {"sizes_of_spin_moments_μB": {"Ni": 1.67, "Ir": 0.71}}, "without_it_on_the_same_k_points": {"sizes_of_spin_moments_μB": {"Ni": 1.67, "Ir": 0.78}}, "list_of_orders": [{"order": "the ground state's order (spins opposed in none of the Ir–Ni pairs at 3.13 Å, half at 3.59 Å, all of the Ni–Ni pairs at 4.59 Å and all of the Ir–Ni pairs at 6.20 Å)", "energy_meV_per_magnetic_atom": -53}, {"order": "spins opposed in all of the Ir–Ni pairs at 3.13 Å, half at 3.59 Å, all of the Ni–Ni pairs at 4.59 Å and none of the Ir–Ni pairs at 6.20 Å", "energy_meV_per_magnetic_atom": -39}, {"order": "spins opposed in none of the Ir–Ni pairs at 3.13 Å, all at 3.59 Å, none of the Ni–Ni pairs at 4.59 Å and none of the Ir–Ni pairs at 6.20 Å", "energy_meV_per_magnetic_atom": -25}, {"order": "Ir opposed to Ni (spins opposed in all of the Ir–Ni pairs at 3.13 Å, all at 3.59 Å, none of the Ni–Ni pairs at 4.59 Å and all of the Ir–Ni pairs at 6.20 Å)", "energy_meV_per_magnetic_atom": -14.3}, {"order": "parallel spins", "energy_meV_per_magnetic_atom": 0}]}, "structure": {"cell": {"a": 4.574, "c": 9.334}, "sites": [["Ni", "2a", 0, 0, 0], ["Ir", "2a", 0, 0, 0.3356], ["Sb", "2a", 0, 0, 0.6685], ["O", "4c", 0.1909, 0.1909, 0.4981], ["O", "4c", 0.1934, 0.1934, 0.1701], ["O", "4c", 0.2015, 0.2015, 0.8314]], "relaxed_in": "r²SCAN+U (U = 2.4 eV on Ni)", "starting_structure": "a calculated one from the Alexandria database"}, "ground_state": {"method": "r²SCAN+U", "program": "The DFT code, and the DFT code for spin–orbit coupling, in r²SCAN's locally collinear form", "energy_above_hull_meV_per_atom": 34}, "notes_on_the_results": {"notes": ["By their coarse meshes of k-points, the list's energies can be several meV off.", "Spins are parallel out to 3.13 Å, and opposed in half of the Ir–Ni pairs at 3.58 Å and in all of the Ir–Ir pairs at 4.57 Å.", "This is the lowest state found from 15 collinear starts. The list's distances and energies, per Ni or Ir atom, are from rougher runs with fewer k-points, on the structure relaxed from parallel spins. With the two compared states relaxed and with the full k-points, this state lies 55 meV per Ni or Ir atom below parallel spins. The list leaves out further states, from −24 up. In the list, the state at −14.3 is a metal.", "The crystal has moments on Ir, which has no U, and in our tests on such compounds the gap in r²SCAN+U was typically a third of HSE06's.", "That build's U acts on slightly different orbitals, and its runs started from the ground state's moments, but not from its filling of the orbitals. The two runs' gaps are 0.60 eV with the coupling and 0.66 eV without it, and the gap that is given adds that change to the ground state's own.", "With spin–orbit coupling, Ir's spin density can point many ways within each atom, and r²SCAN has no unique form for that. The run with it takes the locally collinear form, which follows the spin's direction at each point. The gap and Ir's spin can depend strongly on that choice, and on the code. The projected form, which is the DFT code's default and takes only the spin along one axis, tends to give narrower gaps, and the multicollinear form wider ones. None is known to be the most accurate.", "The integral of the spin density's size, whatever its direction, is 3.53 μB per formula unit with the coupling and 3.66 without it."]}}